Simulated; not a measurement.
{"material": "amorphous Si₅₆Ge₂₅Zn₁₂Ti₇ oxide", "nominal_atomic_percent": {"Ge": 8.68, "O": 65.28, "Si": 19.44, "Ti": 2.43, "Zn": 4.17}, "how_its_cells_were_made": "The learned potential PET-MAD-S 1.6 cooled 6 melts of about 99 atoms (starting temperature 3900 to 4300 K) at 86 to 95 K/ps, with its pressure corrected to DFT's, to 45% of their starting temperature, and then to 300 K in a few ps. VASP, in r²SCAN+rVV10 without spin, then relaxed each glass's atoms and volume at 0 K. Springs kept the hot anions from pairing. So fast a quench leaves more disorder than a real glass has, and the composition may really crystallise or unmix.", "cell": "Number 5 of 6. One cell's values scatter about the glass's.", "atoms_in_the_cell": {"Ge": 9, "O": 64, "Si": 19, "Ti": 2, "Zn": 4}, "structure": {"method": "A learned potential's quench, last relaxed in r²SCAN+rVV10 by our DFT code.", "cubic_cell_side_angstrom": 11.537, "positions_angstrom": {"Ge": [[8.33, 4.71, 10.38], [9.49, 6.99, 8.41], [4.82, 7.9, 10.23], [4.69, 0.84, 5.75], [5.38, 9.4, 6.2], [0.86, 5.55, 3.88], [0.97, 8.62, 3.69], [1.02, 2.63, 8.16], [5.45, 3.86, 5.62]], "O": [[1.86, 8.15, 7.26], [7.66, 4.09, 8.91], [10.2, 0.82, 6.87], [4.11, 7.42, 2.58], [2.26, 10.07, 9.02], [6.86, 4.97, 11.26], [0.84, 0.01, 5.41], [10.76, 5.49, 4.47], [1.1, 7.03, 2.99], [5.02, 9.91, 2.58], [0.23, 8.37, 5.27], [1.07, 0.9, 7.8], [5.75, 2.18, 5.35], [0.9, 1.1, 2.86], [3.6, 0.43, 4.42], [10.85, 2.44, 4.49], [0.07, 1.44, 10.89], [6.83, 8.77, 6.93], [10.71, 2.74, 1.81], [8.99, 1.47, 9.15], [2.77, 1.56, 0.14], [9.5, 7.68, 2.09], [4.93, 0.57, 10.32], [6.74, 10.28, 9.21], [6.68, 3.69, 1.97], [9.25, 10.14, 1.39], [8.74, 0.96, 0.48], [2.08, 5.42, 5.1], [2.59, 9.31, 3.67], [6.69, 4.64, 6.54], [10.87, 2.98, 8.4], [8.85, 3.12, 6.81], [7.23, 11.5, 2.51], [10.65, 5.29, 1.28], [8.88, 5.79, 7.29], [1.47, 3.93, 7.15], [11.04, 8.55, 0.2], [6.25, 7.65, 9.26], [4.51, 9.6, 10.42], [4.19, 9.35, 7.47], [4.87, 8.5, 4.81], [8.28, 4.82, 3.78], [8.67, 8.48, 8.7], [1.13, 4.29, 2.71], [5.3, 7.44, 0.26], [6.43, 10.52, 0.32], [9.39, 6.14, 10.03], [1.07, 3.68, 0.22], [2.03, 2.68, 9.55], [4.63, 5.13, 1.13], [11.42, 9.54, 2.72], [6.54, 6.31, 2.38], [4.87, 0.73, 1.44], [2.29, 2.74, 4.98], [5.13, 2.88, 11.44], [9.41, 3.54, 11.03], [3.98, 4.23, 6.43], [3.39, 7.52, 9.29], [9.72, 0.65, 2.94], [11.4, 10.02, 7.29], [3.86, 1.2, 7.22], [11.01, 7.42, 7.73], [5.8, 11.03, 5.82], [5.55, 4.68, 4.11]], "Si": [[5.71, 10.67, 10.42], [2.47, 4.07, 5.89], [10.92, 1.71, 3.07], [2.9, 8.78, 8.33], [8.0, 4.43, 7.39], [7.1, 8.83, 8.52], [10.34, 8.97, 1.6], [5.86, 11.02, 1.77], [6.81, 4.86, 3.11], [9.67, 2.04, 7.8], [0.11, 4.04, 1.47], [0.34, 8.51, 6.88], [8.72, 0.03, 1.84], [4.39, 1.45, 0.07], [5.12, 6.61, 1.62], [1.46, 2.29, 11.03], [0.07, 0.01, 6.81], [4.13, 8.82, 3.4], [5.82, 4.11, 0.65]], "Ti": [[1.9, 1.08, 4.37], [9.77, 1.78, 10.82]], "Zn": [[3.0, 0.03, 8.31], [9.69, 3.84, 4.76], [10.53, 6.8, 0.21], [9.6, 6.12, 3.03]]}}, "density": {"method": "The volume that VASP's r²SCAN+rVV10 gave after the learned potential's quench.", "known_error": "It was 4% from the measured density (root mean square) in 45 oxide glasses and dense films.", "g_per_cm3": 2.78}, "thermal_conductivity": {"method": "Calculated by the harmonic theory of Allen and Feldman, in r²SCAN+rVV10 without spin, by our plane-wave PAW DFT code. That relaxed the cell's atoms again at its volume, to 0.003 eV/Å, and found its force constants by perturbation theory, at 500 eV and Γ. They were interpolated to 4×4×4 wavevectors, with the long-ranged forces of the Born charges. A mode's diffusivity sums its couplings to the others by the heat flux, and we gave that sum's delta function a Gaussian's standard deviation of 1.4 meV, which is four spacings of the lower half of the modes. The modes have Bose–Einstein statistics, and the structure is frozen at every temperature. Anharmonicity, the long free paths of sound waves, any electrons' heat and a film's interfaces are left out.", "known_error": "It usually reads low, and it failed its check on films. For about 55 bulk oxide glasses at room temperature, it gave a median 0.8 of the measured value, and 0.65 to 1.1 for eight in ten. About a quarter of those were measured as diffusivities, which we multiplied by our own heat capacities. For 19 oxide and nitride films the median was 0.8 too, but that range was 0.5 to 1.6, and it predicted the changes between one laboratory's films no better than assuming none. In–Zn and In–Ga–Zn oxides read 0.45 to 0.75, and no oxide of Hf or Zr could be checked. Other temperatures are nearly unchecked, and the cold values can be much lower still, as Si₃N₄'s was at 100 K.", "at_300_k_w_per_m_k": 0.6, "along_x_y_and_z_at_300_k_w_per_m_k": [0.618, 0.612, 0.572], "by_temperature_w_per_m_k": {"100 K": 0.356, "150 K": 0.458, "200 K": 0.522, "250 K": 0.567, "300 K": 0.6, "400 K": 0.647, "500 K": 0.677, "600 K": 0.697}}, "dielectric_response": {"method": "Perturbation theory in r²SCAN+rVV10 by our DFT code, on a shifted 2×2×2 mesh, with the ions' part from the harmonic modes at Γ. One soft mode can dominate that part in a cell.", "known_error": "These weren't themselves checked against measurements. In 356 oxide cells both constants were a median 2% above those of a method in VASP, whose static constant erred by about 25% against measured oxides. That one was 1.6 to 1.8 times too high for five of nine films with much La or Zr, and only 0.4 to 0.6 of the four highest measured constants, those of Nb₂O₅, SrTa₂O₆, LaLuO₃ and a bismuth borate.", "electronic_dielectric_constant": 2.38, "static_dielectric_constant": 4.83, "mean_born_charges_e": {"Ge": 3.17, "O": -1.64, "Si": 3.24, "Ti": 3.64, "Zn": 1.84}}, "run_times": ["r²SCAN+rVV10 relaxation, perturbation theory with a field and Allen–Feldman sums in our DFT code (98 atoms): 517 s on 16 vCPUs (AMD EPYC)."]}